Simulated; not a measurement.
{"formula": "AgRuTaO6", "space_group": "P312", "property": "relaxed structure and formation energy", "method": {"name": "r²SCAN", "program": "dft", "known_error": "On oxides and halides in our tests, it missed measured formation enthalpies by 0.07 eV per atom and volumes by 1% on average. Its competing phases and elements may have used any of our builds. Put on one zero, their energies agreed within 0.13 meV per atom in nine of ten, but about one magnetic run in fifty ended in another state."}, "notes": ["A learned potential took the relaxation's first steps, and DFT finished it. No distortion of lower symmetry was looked for, except any that an order of spins or orbitals brings, so the crystal may be unstable against one.", "The values with spin–orbit coupling rest on a further run, with no atom moved and the spins started along c. All the others leave it out.", "The hull is built from a list of measured and predicted phases of these elements, in the same method. Most of those were relaxed by a learned potential and then loosely by DFT, which in a few left the potential's cell as it was.", "In our tests the cohesive energies of 22 transition metals missed by 0.4 eV per atom on average, and a compound carries its elements' errors in proportion.", "The states at the Fermi level are averaged over about 0.1 eV.", "The formation energy is relative to fcc Ag, hcp Ru, bcc Ta and O₂ molecules.", "Our list of phases has no other structure of this formula, so none was compared.", "Without a U, r²SCAN can turn an insulating oxide or halide with moments into a metal.", "The magnetic orders were compared without spin–orbit coupling, which is strong on Ru, and can change which is lowest.", "r²SCAN can give a metal moments that are too large, or that the real one lacks, and can choose the wrong order."], "caution": "Some of these results are doubtful; see the notes after them.", "values": {"formation_energy_eV_per_atom": -1.58, "energy_above_hull_meV_per_atom": 74, "cohesive_energy_eV_per_atom": 5.38, "band_gap_eV": 0.0, "states_at_fermi_level_per_eV_per_atom": 0.19, "unenhanced_sommerfeld_coefficient_mJ_per_K2_per_mol_of_atoms": 0.45, "density_g_per_cm3": 7.33, "volume_Å3_per_atom": 12.23, "magnetic_order": "ferromagnetic", "kind_of_order_is_decided_in_this_method": true, "net_moment_μB_per_formula_unit": 2.0, "formation_energy_with_spin_orbit_eV_per_atom": -1.58, "band_gap_with_spin_orbit_eV": 0.0, "states_at_fermi_level_with_spin_orbit_per_eV_per_atom": 0.19, "dimensions_of_bonding": 3, "is_polar": false, "nearest_neighbours_Å": {"Ru–O": 1.94, "Ta–O": 1.98, "Ag–O": 2.31}, "neighbours": {"Ag": "6 O at 2.31 Å [AgO₆ octahedron]", "Ru": "6 O at 1.94 Å [RuO₆ octahedron, angles 82 to 94°]", "Ta": "6 O at 1.98 Å [TaO₆ octahedron, angles 80 to 94°]", "O": "1 Ru at 1.94 Å, 1 Ta at 1.98 Å (Ru–O–Ta 99°) and 1 Ag at 2.31 Å"}, "shortest_distances_of_other_pairs_Å": {"Ru–Ta": 2.99, "Ag–Ru": 3.82, "Ag–Ta": 3.82}, "lowest_mixture_of_other_formulas": [{"formula": "Ag2Ta4O11", "space_group": "R-3c", "share_of_atoms": 0.472, "formation_energy_eV_per_atom": -2.598, "structure_is_from": "the Materials Project"}, {"formula": "AgRu3O8", "space_group": "Cmmm", "share_of_atoms": 0.333, "formation_energy_eV_per_atom": -0.941, "structure_is_from": "our own calculations"}, {"formula": "Ag2Ru2O7", "space_group": "Fd-3m", "share_of_atoms": 0.153, "formation_energy_eV_per_atom": -0.737, "structure_is_by_analogy": true}, {"formula": "O2", "space_group": "C2/m", "share_of_atoms": 0.042, "formation_energy_eV_per_atom": -0.028, "structure_is_from": "the Materials Project"}], "energy_above_that_mixture_meV_per_atom": 74}, "structure": {"cell": {"a": 5.18, "c": 4.737}, "sites": [["Ag", "1a", 0, 0, 0], ["Ru", "1d", "1/3", "2/3", 0.5], ["Ta", "1f", "2/3", "1/3", 0.5], ["O", "6l", 0.0065, 0.3716, 0.2741]], "relaxed_in": "r²SCAN", "before_relaxation": {"source": "a calculated one from the Alexandria database", "space_group": "P312", "cell": {"a": 5.234, "c": 4.874}, "sites": [["Ag", "1a", 0, 0, 0], ["Ru", "1d", "1/3", "2/3", 0.5], ["Ta", "1f", "2/3", "1/3", 0.5], ["O", "6l", 0.0055, 0.3721, 0.2772]]}}, "notes_on_the_results": {"notes": ["In a separate calculation of its elastic constants at 0 K, a strain lowered the structure's energy, so it came out mechanically unstable. These values are for it undistorted.", "Through its 6 O, Ag shares corners with 6 Ru and 6 Ta. Through its 6 O, Ru shares edges with 3 Ta, and corners with 6 Ag. Through its 6 O, Ta shares edges with 3 Ru, and corners with 6 Ag.", "The Ru ions lie on a symmetry axis and, by a rough count from the net moment, may have their d level partly filled, and no run started from a Jahn–Teller distortion that alternates from ion to ion. So r²SCAN could have missed a gap that needs such a distortion, or an order of the orbitals or charges.", "It has no gap, as the valence and conduction bands overlap, by at least 0.51 eV.", "With spin–orbit coupling it has no gap, as the valence and conduction bands, of both spins together, overlap by at least 0.49 eV. Without it there is none, as they overlap by at least 0.51 eV. The two overlaps come from different k-points, so a change in them needn't all be the coupling's."]}, "run_times": {"relaxation_and_ground_state": ["The learned potential PET-MAD, first guess at the structure, which DFT may not use (9 atoms): 13 s on 4 vCPUs (Intel Xeon).", "r²SCAN single point, 6 runs: from 9 s (9 atoms, 96 k-points, spin-polarised) to 21 s (18 atoms, 45 k-points, spin-polarised) on 4 vCPUs (AMD EPYC), summing to 73 s.", "r²SCAN single point, 8 runs (spin-polarised): from 9 s (18 atoms, 108 k-points, light settings) to 57 s (18 atoms, 600 k-points) on 16 vCPUs (AMD EPYC), summing to 2.9 min.", "r²SCAN relaxation, 3 runs (spin-polarised): from 16 s (9 atoms, 392 k-points, 6 steps) to 36 s (18 atoms, 160 k-points, 8 steps) on 16 vCPUs (AMD EPYC), summing to 88 s.", "r²SCAN single point with band energies, 6 runs (9 atoms, 1,200 k-points, spin-polarised): from 12 s (bands at 15 k-points) to 41 s (bands at 859 k-points) on 16 vCPUs (AMD EPYC), summing to 2.0 min.", "r²SCAN single point with density of states (9 atoms, 6×6×6 k-mesh, 12×12×12 k-mesh for the density of states, spin-polarised): 14 s on 16 vCPUs (AMD EPYC).", "r²SCAN+SOC single point with density of states (9 atoms, 6×6×6 k-mesh, 12×12×12 k-mesh for the density of states): 36 s on 16 vCPUs (AMD EPYC).", "r²SCAN+SOC single point with band energies (9 atoms, 6×6×6 k-mesh, bands at 17 k-points): 16 s on 16 vCPUs (AMD EPYC).", "Together these used 2.1 vCPU-hours."]}}